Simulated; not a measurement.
{"formula": "Mg2ScTaN4", "space_group": "P2/m", "property": "band gap", "method": {"name": "HSE06, without phonons or spin–orbit coupling, but for the values that name the coupling", "program": "dft", "known_error": "In our tests on 150 semiconductors to which it gave 1 to 4 eV, HSE06 missed the measured gap by 0.3 eV on average, and was up to about 1 eV too narrow in ionic ones."}, "notes": ["The change that spin–orbit coupling makes to the gap is from HSE06 made self-consistent with it."], "values": {"band_gap_eV": 1.38, "gap_type": "direct", "valence_top_at": "Γ", "conduction_bottom_at": "Γ", "least_direct_gap_eV": 1.38, "band_gap_with_spin_orbit_eV": 1.38, "least_direct_gap_with_spin_orbit_eV": 1.38}, "structure": {"cell": {"a": 5.36, "b": 3.119, "c": 5.409, "beta": 109.32}, "sites": [["Mg", "1a", 0, 0, 0], ["Mg", "1f", 0, 0.5, 0.5], ["Sc", "1e", 0.5, 0.5, 0], ["Ta", "1g", 0.5, 0, 0.5], ["N", "2m", 0.265, 0, 0.7409], ["N", "2n", 0.2662, 0.5, 0.2662]], "relaxed_in": "r²SCAN", "starting_structure": "a calculated one from the Alexandria database"}, "ground_state": {"method": "r²SCAN", "program": "dft", "energy_above_hull_meV_per_atom": 24, "band_gap_eV": 0.79, "band_gap_with_spin_orbit_eV": 0.79, "magnetic_order": "none"}, "run_times": {"this_property": ["HSE06 single point with band energies (8 atoms, 180 k-points, bands at 4 k-points): 27 s on 16 vCPUs (AMD EPYC).", "HSE06 single point (8 atoms, 48 k-points): 6 s on 16 vCPUs (AMD EPYC).", "HSE06+SOC single point (8 atoms, 48 k-points): 20 s on 16 vCPUs (AMD EPYC).", "Together these used 14 vCPU-minutes."]}}